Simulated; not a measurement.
{"formula": "Zr3Cu4Ga2", "space_group": "C2/m", "property": "electric field gradients and quadrupole couplings", "method": {"name": "r²SCAN", "program": "dft", "known_error": "In our tests on 74 crystals, 83 quadrupole couplings of various elements lay typically 10% from the measured ones, and within 25% four times in five, though small ones can be far off."}, "notes": ["The gradients are for atoms at rest. Vzz is the tensor's principal value of largest size. A coupling is the size of eQVzz/h, for the isotope's tabulated quadrupole moment Q (Stone, IAEA, INDC(NDS)-0833, 2021). A site's number counts its element's sites in the structure's order."], "caution": "Some of these results are doubtful; see the notes after them.", "structure": {"cell": {"a": 9.708, "b": 4.174, "c": 7.978, "beta": 115.85}, "sites": [["Zr", "2a", 0, 0, 0], ["Zr", "4i", 0.3424, 0, 0.3201], ["Cu", "4i", 0.0862, 0, 0.4207], ["Cu", "4i", 0.291, 0, 0.957], ["Ga", "4i", 0.3783, 0, 0.7136]], "relaxed_in": "r²SCAN", "starting_structure": "a calculated one from the Alexandria database"}, "values": {"sites": {"Zr1": {"Vzz_1e21_V_per_m2": -8.5, "asymmetry": 0.71, "isotope": "91Zr", "quadrupole_coupling_size_MHz": 36.2, "highest_NQR_line_MHz": 10.0}, "Zr2": {"Vzz_1e21_V_per_m2": -7.17, "asymmetry": 0.2, "isotope": "91Zr", "quadrupole_coupling_size_MHz": 30.5, "highest_NQR_line_MHz": 9.08}, "Cu1": {"Vzz_1e21_V_per_m2": 4.05, "asymmetry": 0.4, "Vzz_axis": "at 83° to its shortest bond (to Ga)", "isotope": "63Cu", "quadrupole_coupling_size_MHz": 21.6, "highest_NQR_line_MHz": 11.1}, "Cu2": {"Vzz_1e21_V_per_m2": 5.85, "asymmetry": 0.37, "Vzz_axis": "at 75° to its shortest bond (to Ga)", "isotope": "63Cu", "quadrupole_coupling_size_MHz": 31.1, "highest_NQR_line_MHz": 15.9}, "Ga": {"Vzz_1e21_V_per_m2": 6.8, "asymmetry": 0.09, "isotope": "69Ga", "quadrupole_coupling_size_MHz": 28.1, "highest_NQR_line_MHz": 14.1}}}, "ground_state": {"method": "r²SCAN", "program": "dft", "energy_above_hull_meV_per_atom": 59, "magnetic_order": "none"}, "notes_on_the_results": {"notes": ["By Löwdin's projections, Cu1's d orbitals hold 9.66 electrons, and dxy + dx²−y² − (dxz + dyz)/2 − dz² is −0.04, with z along the axis of Vzz; Cu2's d orbitals hold 9.66 electrons, and dxy + dx²−y² − (dxz + dyz)/2 − dz² is −0.03, with z along the axis of Vzz. These counts move charge from anions to cations, so they compare only between sites with like neighbours, and to about 0.03 electron. A positive imbalance makes Vzz more positive, but uneven p orbitals, which aren't counted, often outweigh it.", "At Zr1, Zr2 and Ga, a coarser mesh of k-points may change the gradient by up to a quarter, or by 0.04 × 10²¹ V/m² where it is small."]}, "run_times": {"this_property": ["r²SCAN single point with electric field gradients, 2 runs (9 atoms): 35 s (1,536 k-points) and 64 s (3,267 k-points) on 16 vCPUs (AMD EPYC).", "r²SCAN single point (9 atoms, 675 k-points): 19 s on 16 vCPUs (AMD EPYC).", "Together these used 31 vCPU-minutes."]}}